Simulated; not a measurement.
{"material": "amorphous Ta₅₅Hf₄₅ oxide", "family": "amorphous high-κ oxides", "design": {"base": "Hf", "second": "Ta", "second_percent": 55, "third": null, "third_percent": 0, "fourth": null, "fourth_percent": 0, "nitrogen": 0}, "nominal_atomic_percent": {"Hf": 13.74, "O": 69.47, "Ta": 16.79}, "method": "One cell of this glass, which learned potentials quenched from the melt and DFT then relaxed. One cell's values scatter about the glass's. Springs kept the hot anions from pairing. So fast a quench leaves more disorder than a real glass has, and the composition may really crystallise or unmix. VASP then calculated the cells in r²SCAN+rVV10 at one k-point, without spin. A cell counts as relaxed if no force is over 0.15 eV/Å. A learned potential proposes how the ions follow a strain or a field, and directions in which it slides are pinned. That can leave one cell's modulus a fifth too high. The moduli are Voigt's averages, an upper bound. Neighbours are counted within 1.32 times the cation's usual distance to its three nearest anions, and their means are over the cations. The mean bond length averages each kind of bond's median. The formation energy is from the elements' crystals and molecules, whose runs had their own cutoff and k-meshes, with no correction. The electrons' responses are plain r²SCAN's. The spectrum is of independent electrons on a finer mesh, with the empty bands raised by HSE06's shift. Tauc's line is fitted where α is 30,000 to 200,000 per cm, and no gap is given where it ends well below the cells' lowest transitions. The index is at 633 nm, from ε∞ in a finite field, with that spectrum's dispersion.", "check_against_measurements": {"summary": "Against measurements on dense films and bulk glasses of oxides and oxynitrides, this method's mean error, and its root-mean-square error in a change, were: density 1% low and 5% (45 cases); Young's modulus 18% low and 21% (29 cases); index 1% high and 3% (34 cases); dielectric constant κ 3% low and 37% (76 cases); Tauc gap 13% low and 23% (31 cases, and 1 with no value). Over amorphous materials of all sorts, they were 1% high and 2% for 50 bond lengths, and 1% high and 13% for 53 coordination numbers. No formation energy or thermal conductivity was compared.", "properties": {"density": {"bar": "met", "least_change_taken_as_resolved": "12%"}, "Young's modulus": {"bar": "missed, with an error in a change of 21% (23% among films), against a bar of 11% and 64% for predicting no change", "least_change_taken_as_resolved": "26%"}, "refractive index": {"bar": "missed, with an error in a change of 4.1% among films, against a bar of 3.5% and 19% for predicting no change", "least_change_taken_as_resolved": "7%"}, "dielectric constant κ": {"bar": "missed, with an error in a change of 37% (45% among films), against a bar of 15% and 90% for predicting no change", "least_change_taken_as_resolved": "57%"}, "Tauc gap": {"bar": "missed, with an error in a change of 23%, against a bar of 9% and 39% for predicting no change", "least_change_taken_as_resolved": "26%"}, "mean bond length": {"bar": "missed, with an error in a change of 2.7% among films, against a bar of 2% and 22% for predicting no change", "least_change_taken_as_resolved": "4%"}, "mean coordination number": {"bar": "missed, with an error in a change of 13% (15% among films), against a bar of 10% and 69% for predicting no change", "least_change_taken_as_resolved": "17%"}}}, "atoms_in_the_cell": {"Hf": 14, "O": 68, "Ta": 16}, "density_g_per_cm3": 8.677, "youngs_modulus_gpa": 133.089, "mean_coordination": 6.233, "mean_bond_length_angstrom": 2.048, "formation_energy_ev_per_atom": -3.346, "static_dielectric_constant": 21.042, "refractive_index": 2.137, "tauc_gap_ev": 4.768, "bulk_modulus_gpa": 120.697, "shear_modulus_gpa": 50.557, "electronic_dielectric_constant": 4.401, "hse06_gap_between_levels_at_gamma_ev": 4.673, "failures": [], "structure_from_the_learned_potential": {"cubic_cell_side_angstrom": 10.753, "positions_angstrom": {"Hf": [[0.587, 0.725, 0.607], [6.997, 6.388, 5.289], [7.997, 2.105, 5.694], [2.522, 0.545, 4.991], [0.26, 5.912, 1.765], [1.063, 2.096, 8.295], [6.365, 3.661, 2.601], [9.132, 3.113, 0.554], [3.196, 2.645, 2.537], [3.709, 4.208, 9.871], [5.795, 9.337, 7.318], [3.734, 0.548, 9.649], [3.672, 5.903, 2.48], [4.993, 3.303, 5.733]], "O": [[0.591, 0.486, 3.912], [2.778, 6.516, 4.333], [6.687, 10.481, 2.474], [0.119, 7.457, 3.137], [0.405, 3.711, 7.578], [3.336, 0.508, 3.014], [0.189, 9.157, 5.749], [4.103, 1.555, 5.516], [7.421, 5.248, 3.642], [7.993, 2.914, 9.561], [4.043, 8.076, 2.126], [7.882, 5.519, 8.922], [1.837, 4.775, 2.934], [6.222, 4.98, 6.435], [1.695, 0.026, 8.994], [9.447, 0.848, 6.499], [0.318, 7.184, 10.557], [4.283, 4.073, 3.715], [1.356, 0.86, 6.689], [2.212, 5.341, 9.251], [5.107, 2.088, 2.101], [1.043, 9.685, 1.86], [10.182, 4.773, 10.63], [1.081, 5.953, 6.056], [10.164, 10.065, 10.573], [7.696, 4.578, 1.178], [9.149, 2.188, 4.113], [7.318, 8.43, 5.954], [6.384, 2.434, 7.06], [9.882, 1.54, 1.716], [1.972, 2.589, 4.296], [5.735, 8.526, 9.129], [7.479, 0.013, 10.516], [2.361, 9.153, 3.895], [10.289, 6.259, 8.132], [2.628, 0.502, 0.632], [7.697, 10.057, 7.842], [5.165, 6.812, 4.316], [9.108, 6.682, 1.257], [2.866, 2.447, 9.153], [10.663, 2.028, 9.954], [4.56, 10.673, 7.989], [7.301, 0.116, 5.408], [5.126, 9.461, 4.629], [4.838, 10.142, 0.591], [4.61, 7.782, 6.704], [0.099, 4.036, 4.885], [6.545, 2.84, 4.439], [3.553, 4.064, 1.071], [10.085, 9.503, 7.966], [1.86, 8.065, 8.327], [6.558, 7.715, 0.904], [5.199, 1.744, 10.276], [9.104, 9.593, 4.194], [3.001, 8.767, 10.624], [5.567, 5.504, 1.884], [8.931, 6.219, 5.763], [7.467, 2.224, 1.511], [1.376, 2.295, 1.816], [2.145, 6.475, 1.191], [10.147, 4.058, 2.283], [3.231, 4.185, 6.222], [2.767, 9.53, 6.222], [7.409, 7.773, 3.419], [8.431, 7.969, 9.787], [4.159, 6.491, 10.355], [8.639, 3.717, 6.807], [5.412, 4.245, 8.958]], "Ta": [[2.983, 9.727, 1.904], [0.057, 2.544, 3.364], [1.993, 4.734, 4.94], [7.406, 6.371, 1.996], [6.229, 0.922, 0.908], [9.007, 9.852, 6.264], [8.712, 9.731, 9.53], [10.199, 5.086, 6.554], [2.111, 7.072, 9.981], [7.11, 3.873, 8.246], [0.271, 9.24, 3.731], [9.403, 6.271, 9.739], [4.989, 8.148, 0.023], [6.96, 9.54, 4.0], [3.873, 8.003, 5.013], [1.322, 9.634, 7.467]]}}, "structure_relaxed_by_dft": {"cubic_cell_side_angstrom": 10.745, "positions_angstrom": {"Hf": [[0.603, 0.724, 0.605], [6.935, 6.416, 5.294], [7.983, 2.1, 5.688], [2.542, 0.545, 4.988], [0.249, 5.881, 1.754], [1.057, 2.106, 8.291], [6.363, 3.648, 2.597], [9.138, 3.099, 0.576], [3.194, 2.64, 2.525], [3.692, 4.272, 9.863], [5.822, 9.339, 7.345], [3.725, 0.602, 9.633], [3.685, 5.888, 2.492], [4.99, 3.316, 5.717]], "O": [[0.611, 0.497, 3.924], [2.76, 6.515, 4.335], [6.734, 10.478, 2.45], [0.116, 7.462, 3.116], [0.396, 3.705, 7.549], [3.332, 0.523, 3.023], [0.207, 9.159, 5.743], [4.111, 1.551, 5.52], [7.347, 5.242, 3.657], [7.99, 2.891, 9.579], [4.019, 8.052, 2.104], [7.821, 5.51, 8.953], [1.84, 4.764, 2.944], [6.2, 4.966, 6.415], [1.692, 0.045, 9.007], [9.463, 0.861, 6.482], [0.289, 7.18, 10.561], [4.302, 4.061, 3.691], [1.388, 0.85, 6.693], [2.159, 5.347, 9.232], [5.099, 2.074, 2.071], [1.053, 9.704, 1.869], [10.19, 4.764, 10.648], [1.031, 5.973, 6.039], [10.189, 10.034, 10.571], [7.703, 4.566, 1.194], [9.121, 2.166, 4.098], [7.337, 8.45, 5.96], [6.374, 2.422, 7.052], [9.881, 1.514, 1.718], [1.98, 2.591, 4.305], [5.762, 8.51, 9.131], [7.498, 0.012, 10.51], [2.373, 9.144, 3.873], [10.216, 6.255, 8.14], [2.655, 0.54, 0.636], [7.715, 10.071, 7.842], [5.132, 6.77, 4.214], [9.082, 6.668, 1.256], [2.864, 2.486, 9.137], [10.656, 2.034, 9.954], [4.532, 10.631, 8.0], [7.29, 0.12, 5.42], [5.131, 9.427, 4.522], [4.839, 10.134, 0.617], [4.732, 7.758, 6.627], [0.078, 4.017, 4.884], [6.534, 2.82, 4.433], [3.528, 4.056, 1.063], [10.103, 9.493, 7.959], [1.878, 8.079, 8.337], [6.524, 7.715, 0.938], [5.247, 1.729, 10.227], [9.116, 9.619, 4.185], [2.988, 8.773, 10.641], [5.558, 5.47, 1.829], [8.871, 6.185, 5.727], [7.477, 2.219, 1.533], [1.365, 2.292, 1.827], [2.135, 6.449, 1.193], [10.142, 4.044, 2.296], [3.228, 4.204, 6.208], [2.798, 9.492, 6.203], [7.415, 7.761, 3.448], [8.409, 7.965, 9.8], [4.138, 6.486, 10.324], [8.619, 3.711, 6.826], [5.384, 4.219, 8.929]], "Ta": [[3.002, 9.73, 1.904], [0.059, 2.521, 3.39], [1.965, 4.742, 4.941], [7.377, 6.357, 2.011], [6.242, 0.922, 0.899], [9.018, 9.847, 6.265], [8.733, 9.721, 9.527], [10.153, 5.1, 6.564], [2.079, 7.07, 9.988], [7.1, 3.839, 8.254], [0.278, 9.235, 3.721], [9.344, 6.255, 9.775], [4.973, 8.151, 0.028], [6.99, 9.55, 3.987], [3.881, 8.004, 4.977], [1.341, 9.643, 7.458]]}}, "run_times": ["melt and quench on the learned potential PET-MAD-S 1.6, 6 runs (98 to 102 atoms): 3,656 to 4,637 s each on 4 vCPUs (Intel Xeon).", "r²SCAN+rVV10 relaxation in VASP, 6 runs (98 to 102 atoms): 381 to 3,052 s each on 16 vCPUs (AMD EPYC, Intel Xeon).", "r²SCAN response to a field in VASP, 4 runs (98 to 102 atoms): 1,253 to 2,484 s each on 16 vCPUs (AMD EPYC, Intel Xeon).", "r²SCAN+rVV10 force constants in VASP, 4 runs (98 to 102 atoms): 542 to 942 s each on 16 vCPUs (AMD EPYC, Intel Xeon).", "r²SCAN+rVV10 elastic constants in VASP, 6 runs (98 to 102 atoms): 823 to 1,348 s each on 16 vCPUs (AMD EPYC, Intel Xeon).", "HSE06 levels in VASP, 4 runs (98 to 102 atoms): 168 to 275 s each on 16 vCPUs (AMD EPYC, Intel Xeon).", "r²SCAN optical spectrum in VASP, 4 runs (98 to 102 atoms): 431 to 708 s each on 16 vCPUs (AMD EPYC, Intel Xeon)."]}